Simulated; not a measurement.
{"formula": "Sc5Ir6Al", "space_group": "Immm", "property": "Mössbauer parameters", "of": {"nucleus": "193Ir"}, "method": {"name": "r²SCAN", "program": "dft", "known_error": "These runs use's own PAW data, which differ from the ground state's."}, "notes": ["Spin–orbit coupling is left out, which can move the gradients at and beside Ir. In our tests it moved some heavy elements' by next to nothing, and Bi's in Bi₂Se₃ by over half."], "values": {"sites": {"Ir1": {"isomer_shift_mm_per_s": 0.49, "quadrupole_splitting_mm_per_s": -0.9, "Vzz_1e21_V_per_m2": -5.33, "asymmetry": 0.8, "Vzz_axis": "along a"}, "Ir2": {"isomer_shift_mm_per_s": 0.82, "quadrupole_splitting_mm_per_s": -0.76, "Vzz_1e21_V_per_m2": -4.9, "asymmetry": 0.21, "Vzz_axis": "along its bonds to Al and Sc"}}, "mean_isomer_shift_mm_per_s": 0.71}, "structure": {"cell": {"a": 4.49, "b": 6.352, "c": 13.474}, "sites": [["Sc", "2a", 0, 0, 0], ["Sc", "4i", 0, 0, 0.3359], ["Sc", "4j", 0.5, 0, 0.1669], ["Ir", "4h", 0, 0.2445, 0.5], ["Ir", "8l", 0, 0.2534, 0.1643], ["Al", "2d", 0.5, 0, 0.5]], "relaxed_in": "r²SCAN", "starting_structure": "a calculated one from the Alexandria database"}, "ground_state": {"method": "r²SCAN", "program": "dft", "energy_above_hull_meV_per_atom": 17, "magnetic_order": "none"}, "notes_on_the_results": {"notes": ["The parameters are for atoms at rest. Velocities are for the γ ray of 73 keV. The splitting has the sign of eQVzz, for the ground level's tabulated quadrupole moment Q of +751 mb (Stone, IAEA, INDC(NDS)-0833, 2021). A site's number counts its element's sites in the structure's order.", "By Löwdin's projections in the DFT code, Ir1's d orbitals hold 8.12 electrons, and dxy + dx²−y² − (dxz + dyz)/2 − dz² is 0.00, with z along the axis of Vzz; Ir2's d orbitals hold 8.11 electrons, and dxy + dx²−y² − (dxz + dyz)/2 − dz² is +0.01, with z along the axis of Vzz. These counts move charge from anions to cations, so they compare only between sites with like neighbours, and to about 0.03 electron. A positive imbalance makes Vzz more positive, but uneven p orbitals, which aren't counted, often outweigh it.", "The isomer shift is against Ir metal, from the density at the nucleus by a straight line that is fitted to the measured shifts of 7 sites. So few sites make the known error itself unsure, and five of them are complex ions, which we calculated in salts of our own choice.", "The remaining notes are on the crystal's structure and ground state.", "Spin–orbit coupling takes the ground state's density of states at the Fermi level from 0.10 to 0.08 per eV per atom."]}, "run_times": {"this_property": ["r²SCAN single point with electric field gradients (12 atoms, 960 k-points): 65 s on 4 vCPUs (Intel Xeon).", "r²SCAN single point with electric field gradients on a coarser k-mesh as a check (12 atoms, 480 k-points): 26 s on 4 vCPUs (Intel Xeon).", "r²SCAN single point (12 atoms, 480 k-points): 14 s on 16 vCPUs (AMD EPYC).", "Together these used 9.8 vCPU-minutes."]}}